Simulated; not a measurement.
{"series": "XPS lines: F at the O vacancy of amorphous InGaZnO₄ in a stack of amorphous HfO₂ on amorphous InGaZnO₄, by its depth at interface 1, amorphous InGaZnO₄ under amorphous HfO₂", "what_changes": "its depth, and with it the local bonds and strain, which differ from site to site. The atom with the hole differs too, as each member says", "about": "These values are gathered from the members' own records, and the series may have further members that aren't given here. A pair of members is compared in the methods that have both. The methods disagree on it if two put it in opposite orders, each by more than any stated margin, and it's otherwise too close to tell if one is within that margin. Signs are counted likewise. A percentage is null where the mean size is within the margin. Agreement between methods doesn't show that they're right.", "quantities": [{"quantity": "the added atom's F 1s binding energy from the valence edge of amorphous InGaZnO₄, in eV, with the defect in charge +1", "methods_and_checks": ["XPS binding energies by ΔSCF in VASP 6.6.1, with plane waves to 420 eV and PAW potentials, in the screened hybrid HSE06, the meta-GGA r²SCAN and the GGA PBEsol, each self-consistent. A binding energy is the total energy with one core electron taken from one atom, less the ground state's, with the atoms held. The valence electrons relax about the hole. The hole is spherical and has no spin, and the other core electrons are frozen, so there are no multiplets, spin–orbit splittings, satellites or widths. The structures were relaxed beforehand in our DFT code's HSE06. The runs have the one k-point (¼, ¼, ¼). The electron leaves the cell, and the hole's periodic images are removed by this study's own solution of Komsa and Pasquarello's model, with the layers' calculated optical permittivities. That leaves a lone hole at its nearest interface, with the thick layer on each side going on for ever, and with any layer of under 8.5 Å between them as it is. No layer has free carriers. The defect has the lowest form that a search found near its site, from starts that were built by rule or proposed by learned potentials. It's named as it was built, and its bonds show what it became. Only a few of the added and near atoms have a hole. Most near ones were picked for a bond to an added atom or for the largest change of their potential in our DFT code, so they aren't typical. Each charge has the spin that a search for lower electronic states found in our DFT code, and keeps it with the hole. Of the charges that stayed at the defect, those given are up to three that HSE06 has lowest as the Fermi level crosses the upper half of the gap of amorphous InGaZnO₄, with the one at its top, and the neutral one of a bare O vacancy. None under −4 was tried, and those over +4 only for some impurities and added protons. The defect's own images are removed by that model too, with static permittivities, and its cell is lined up with the clean stack at the far atoms. Each binding energy is calculated as a difference from the same line in a gas, and put on an absolute scale by the measured F 1s at 694.23 eV in HF (as given in Huang, J. Chem. Theory Comput., 20, 7990, 2024). A shift uses no measured value. The valence edge of amorphous InGaZnO₄ is its bulk's, at the layer's middle in the clean stack, in each functional's own bands, and a crystal's includes spin–orbit coupling. Its distance from this cell's last filled level is our DFT code's, with r²SCAN's for PBEsol. A measurement from the Fermi level is higher by that level's height over the edge. Against measurements, this study's HSE06 values (r²SCAN's at metals) were off on average by 0.32 eV (28.4%) in 55 shifts of atoms at interfaces or defects (with the right sign in 50 of the 51 of 0.3 eV or more), 0.33 eV (12.1%) in 16 shifts between layers (with the right sign in 16 of the 16 of 0.3 eV or more) and 0.42 eV (42% of a typical shift of 1 eV) in 38 lines counted from another element's or from a metal's Fermi level. Our marks are 25% with nine right signs in ten for each of the first two groups, and 0.5 eV for the third. By those, the first misses. Without GeO₂'s values, whose miss led us to change Ge's PAW file, the first group was 0.29 eV (26.6%) off, and the first misses. 49 more measured values have no calculated one. A measured peak's assignment to a bonding is itself often inferred, and some were measured on another shell, as Ga's and Ge's 3d. As a test of the frozen core, HSE06's shifts between gas molecules were set against all-electron ΔSCF in PySCF: F 1s was, on average over 9 shifts, 0.05 eV (3%) off, mostly too large. Each value is one atom's, in one small model, and atoms of one bonding differ by a few tenths of an eV in a glass. The core is frozen but for the hole."], "members": [{"member": "a vacancy of O, with F (built at O257), 0.8 Å into the amorphous InGaZnO₄ from interface 1: F261, added, with bonds to one Ga, one Hf and one Zn", "note": "With the defect in charge +1, Zn57 lies 2.0 Å from its own site in the clean stack; 19 bonds beyond the defect's own atoms have formed or broken, so the changes include a rearrangement of the stack.", "HSE06": 682.46, "r²SCAN": 683.31, "PBEsol": 683.4}, {"member": "a vacancy of O, with F (built at O213), 0.9 Å into the amorphous InGaZnO₄ from interface 1: F261, added, with bonds to one Hf, one In and one Zn", "note": "With the defect in charge +1, 29 bonds beyond the defect's own atoms have formed or broken, so the changes include a rearrangement of the stack.", "HSE06": 681.46, "r²SCAN": 682.34, "PBEsol": 682.46}, {"member": "a vacancy of O, with F (built at O227), 2.6 Å into the amorphous InGaZnO₄ from interface 1: F261, added, with bonds to one Ga and one In", "note": "With the defect in charge +1, 5 bonds beyond the defect's own atoms have formed or broken, so the changes include a rearrangement of the stack.", "HSE06": 683.14, "r²SCAN": 683.97, "PBEsol": 683.98}], "agreement": {"margin": 0.1, "all methods": {"on_each_member's_sign": {"agree": 3, "disagree": 0}, "on_each_pair's_order": {"agree": 3, "disagree": 0}}, "r²SCAN against HSE06": {"on_each_member's_sign": {"agree": 3, "disagree": 0}, "on_each_pair's_order": {"agree": 3, "disagree": 0}, "mean_difference": 0.853, "mean_absolute_difference_as_percent_of_the_mean_size": 0.1, "mean_absolute_difference_in_changes_between_members_as_percent_of_their_mean_size": 3.0}, "PBEsol against HSE06": {"on_each_member's_sign": {"agree": 3, "disagree": 0}, "on_each_pair's_order": {"agree": 3, "disagree": 0}, "mean_difference": 0.927, "mean_absolute_difference_as_percent_of_the_mean_size": 0.1, "mean_absolute_difference_in_changes_between_members_as_percent_of_their_mean_size": 9.5}}}, {"quantity": "the change that the defect makes in an atom's Hf 4f binding energy, in eV, with the defect in charge +1", "methods_and_checks": ["XPS binding energies by ΔSCF in VASP 6.6.1, with plane waves to 420 eV and PAW potentials, in the screened hybrid HSE06, the meta-GGA r²SCAN and the GGA PBEsol, each self-consistent. A binding energy is the total energy with one core electron taken from one atom, less the ground state's, with the atoms held. The valence electrons relax about the hole. The hole is spherical and has no spin, and the other core electrons are frozen, so there are no multiplets, spin–orbit splittings, satellites or widths. The structures were relaxed beforehand in our DFT code's HSE06. The runs have the one k-point (¼, ¼, ¼). The electron leaves the cell, and the hole's periodic images are removed by this study's own solution of Komsa and Pasquarello's model, with the layers' calculated optical permittivities. That leaves a lone hole at its nearest interface, with the thick layer on each side going on for ever, and with any layer of under 8.5 Å between them as it is. No layer has free carriers. The defect has the lowest form that a search found near its site, from starts that were built by rule or proposed by learned potentials. It's named as it was built, and its bonds show what it became. Only a few of the added and near atoms have a hole. Most near ones were picked for a bond to an added atom or for the largest change of their potential in our DFT code, so they aren't typical. Each charge has the spin that a search for lower electronic states found in our DFT code, and keeps it with the hole. Of the charges that stayed at the defect, those given are up to three that HSE06 has lowest as the Fermi level crosses the upper half of the gap of amorphous InGaZnO₄, with the one at its top, and the neutral one of a bare O vacancy. None under −4 was tried, and those over +4 only for some impurities and added protons. The defect's own images are removed by that model too, with static permittivities, and its cell is lined up with the clean stack at the far atoms. Each binding energy is calculated as a difference from the same line in a gas. A shift uses no measured value. The valence edge of amorphous InGaZnO₄ is its bulk's, at the layer's middle in the clean stack, in each functional's own bands, and a crystal's includes spin–orbit coupling. Its distance from this cell's last filled level is our DFT code's, with r²SCAN's for PBEsol. A measurement from the Fermi level is higher by that level's height over the edge. Against measurements, this study's HSE06 values (r²SCAN's at metals) were off on average by 0.32 eV (28.4%) in 55 shifts of atoms at interfaces or defects (with the right sign in 50 of the 51 of 0.3 eV or more), 0.33 eV (12.1%) in 16 shifts between layers (with the right sign in 16 of the 16 of 0.3 eV or more) and 0.42 eV (42% of a typical shift of 1 eV) in 38 lines counted from another element's or from a metal's Fermi level. Our marks are 25% with nine right signs in ten for each of the first two groups, and 0.5 eV for the third. By those, the first misses. Without GeO₂'s values, whose miss led us to change Ge's PAW file, the first group was 0.29 eV (26.6%) off, and the first misses. 49 more measured values have no calculated one. A measured peak's assignment to a bonding is itself often inferred, and some were measured on another shell, as Ga's and Ge's 3d. As a test of the frozen core, HSE06's shifts between gas molecules were set against all-electron ΔSCF in PySCF: Hf 4f was, on average over 3 shifts, 0.29 eV (21%) too large. Each value is one atom's, in one small model, and atoms of one bonding differ by a few tenths of an eV in a glass. The core is frozen but for the hole."], "members": [{"member": "a vacancy of O, with F (built at O257), 0.8 Å into the amorphous InGaZnO₄ from interface 1: Hf174, bonded to the added F, with bonds to four O and one F", "note": "With the defect in charge +1, Zn57 lies 2.0 Å from its own site in the clean stack; 19 bonds beyond the defect's own atoms have formed or broken, so the changes include a rearrangement of the stack.", "HSE06": 0.37, "r²SCAN": 0.33, "PBEsol": 0.3}, {"member": "a vacancy of O, with F (built at O213), 0.9 Å into the amorphous InGaZnO₄ from interface 1: Hf161, bonded to the added F, with bonds to five O and one F", "note": "With the defect in charge +1, 29 bonds beyond the defect's own atoms have formed or broken, so the changes include a rearrangement of the stack.", "HSE06": -0.31, "r²SCAN": -0.3, "PBEsol": -0.29}], "agreement": {"margin": 0.1, "all methods": {"on_each_member's_sign": {"agree": 2, "disagree": 0}, "on_each_pair's_order": {"agree": 1, "disagree": 0}}, "r²SCAN against HSE06": {"on_each_member's_sign": {"agree": 2, "disagree": 0}, "on_each_pair's_order": {"agree": 1, "disagree": 0}, "mean_difference": -0.015, "mean_absolute_difference_as_percent_of_the_mean_size": 7.4, "mean_absolute_difference_in_changes_between_members_as_percent_of_their_mean_size": 7.4}, "PBEsol against HSE06": {"on_each_member's_sign": {"agree": 2, "disagree": 0}, "on_each_pair's_order": {"agree": 1, "disagree": 0}, "mean_difference": -0.025, "mean_absolute_difference_as_percent_of_the_mean_size": 13.2, "mean_absolute_difference_in_changes_between_members_as_percent_of_their_mean_size": 13.2}}}, {"quantity": "the change that the defect makes in an atom's O 1s binding energy, in eV, with the defect in charge +1", "methods_and_checks": ["XPS binding energies by ΔSCF in VASP 6.6.1, with plane waves to 420 eV and PAW potentials, in the screened hybrid HSE06, the meta-GGA r²SCAN and the GGA PBEsol, each self-consistent. A binding energy is the total energy with one core electron taken from one atom, less the ground state's, with the atoms held. The valence electrons relax about the hole. The hole is spherical and has no spin, and the other core electrons are frozen, so there are no multiplets, spin–orbit splittings, satellites or widths. The structures were relaxed beforehand in our DFT code's HSE06. The runs have the one k-point (¼, ¼, ¼). The electron leaves the cell, and the hole's periodic images are removed by this study's own solution of Komsa and Pasquarello's model, with the layers' calculated optical permittivities. That leaves a lone hole at its nearest interface, with the thick layer on each side going on for ever, and with any layer of under 8.5 Å between them as it is. No layer has free carriers. The defect has the lowest form that a search found near its site, from starts that were built by rule or proposed by learned potentials. It's named as it was built, and its bonds show what it became. Only a few of the added and near atoms have a hole. Most near ones were picked for a bond to an added atom or for the largest change of their potential in our DFT code, so they aren't typical. Each charge has the spin that a search for lower electronic states found in our DFT code, and keeps it with the hole. Of the charges that stayed at the defect, those given are up to three that HSE06 has lowest as the Fermi level crosses the upper half of the gap of amorphous InGaZnO₄, with the one at its top, and the neutral one of a bare O vacancy. None under −4 was tried, and those over +4 only for some impurities and added protons. The defect's own images are removed by that model too, with static permittivities, and its cell is lined up with the clean stack at the far atoms. Each binding energy is calculated as a difference from the same line in a gas, and put on an absolute scale by the measured O 1s at 539.9 eV in H₂O (as given in Huang, J. Chem. Theory Comput., 20, 7990, 2024). A shift uses no measured value. The valence edge of amorphous InGaZnO₄ is its bulk's, at the layer's middle in the clean stack, in each functional's own bands, and a crystal's includes spin–orbit coupling. Its distance from this cell's last filled level is our DFT code's, with r²SCAN's for PBEsol. A measurement from the Fermi level is higher by that level's height over the edge. Against measurements, this study's HSE06 values (r²SCAN's at metals) were off on average by 0.32 eV (28.4%) in 55 shifts of atoms at interfaces or defects (with the right sign in 50 of the 51 of 0.3 eV or more), 0.33 eV (12.1%) in 16 shifts between layers (with the right sign in 16 of the 16 of 0.3 eV or more) and 0.42 eV (42% of a typical shift of 1 eV) in 38 lines counted from another element's or from a metal's Fermi level. Our marks are 25% with nine right signs in ten for each of the first two groups, and 0.5 eV for the third. By those, the first misses. Without GeO₂'s values, whose miss led us to change Ge's PAW file, the first group was 0.29 eV (26.6%) off, and the first misses. 49 more measured values have no calculated one. A measured peak's assignment to a bonding is itself often inferred, and some were measured on another shell, as Ga's and Ge's 3d. Of the shifts in the first two groups, O's 12 were 0.50 eV (32.1%) off. As a test of the frozen core, HSE06's shifts between gas molecules were set against all-electron ΔSCF in PySCF: O 1s was, on average over 15 shifts, 0.02 eV (1%) off. Each value is one atom's, in one small model, and atoms of one bonding differ by a few tenths of an eV in a glass. The core is frozen but for the hole."], "members": [{"member": "a vacancy of O, with F (built at O257), 0.8 Å into the amorphous InGaZnO₄ from interface 1: O85, 3.8 Å from the defect's centre, with bonds to two Zn and one In", "note": "With the defect in charge +1, Zn57 lies 2.0 Å from its own site in the clean stack; 19 bonds beyond the defect's own atoms have formed or broken, so the changes include a rearrangement of the stack.", "HSE06": 0.53, "r²SCAN": 0.51, "PBEsol": 0.46}, {"member": "a vacancy of O, with F (built at O213), 0.9 Å into the amorphous InGaZnO₄ from interface 1: O85, 2.9 Å from the defect's centre, with bonds to three Zn and one In", "note": "With the defect in charge +1, 29 bonds beyond the defect's own atoms have formed or broken, so the changes include a rearrangement of the stack.", "HSE06": 0.76, "r²SCAN": 0.73, "PBEsol": 0.69}, {"member": "a vacancy of O, with F (built at O227), 2.6 Å into the amorphous InGaZnO₄ from interface 1: O85, 2.8 Å from the defect's centre, with bonds to two Zn and one In", "note": "With the defect in charge +1, 5 bonds beyond the defect's own atoms have formed or broken, so the changes include a rearrangement of the stack.", "HSE06": 0.53, "r²SCAN": 0.51, "PBEsol": 0.48}], "agreement": {"margin": 0.1, "all methods": {"on_each_member's_sign": {"agree": 3, "disagree": 0}, "on_each_pair's_order": {"agree": 2, "disagree": 0, "too_close_to_tell": 1}}, "r²SCAN against HSE06": {"on_each_member's_sign": {"agree": 3, "disagree": 0}, "on_each_pair's_order": {"agree": 2, "disagree": 0, "too_close_to_tell": 1}, "mean_difference": -0.0233, "mean_absolute_difference_as_percent_of_the_mean_size": 3.8, "mean_absolute_difference_in_changes_between_members_as_percent_of_their_mean_size": 4.3}, "PBEsol against HSE06": {"on_each_member's_sign": {"agree": 3, "disagree": 0}, "on_each_pair's_order": {"agree": 2, "disagree": 0, "too_close_to_tell": 1}, "mean_difference": -0.0633, "mean_absolute_difference_as_percent_of_the_mean_size": 10.4, "mean_absolute_difference_in_changes_between_members_as_percent_of_their_mean_size": 8.7}}}, {"quantity": "the change that the defect makes in an atom's In 3d binding energy, in eV, with the defect in charge +1", "methods_and_checks": ["XPS binding energies by ΔSCF in VASP 6.6.1, with plane waves to 420 eV and PAW potentials, in the screened hybrid HSE06, the meta-GGA r²SCAN and the GGA PBEsol, each self-consistent. A binding energy is the total energy with one core electron taken from one atom, less the ground state's, with the atoms held. The valence electrons relax about the hole. The hole is spherical and has no spin, and the other core electrons are frozen, so there are no multiplets, spin–orbit splittings, satellites or widths. The structures were relaxed beforehand in our DFT code's HSE06. The runs have the one k-point (¼, ¼, ¼). The electron leaves the cell, and the hole's periodic images are removed by this study's own solution of Komsa and Pasquarello's model, with the layers' calculated optical permittivities. That leaves a lone hole at its nearest interface, with the thick layer on each side going on for ever, and with any layer of under 8.5 Å between them as it is. No layer has free carriers. The defect has the lowest form that a search found near its site, from starts that were built by rule or proposed by learned potentials. It's named as it was built, and its bonds show what it became. Only a few of the added and near atoms have a hole. Most near ones were picked for a bond to an added atom or for the largest change of their potential in our DFT code, so they aren't typical. Each charge has the spin that a search for lower electronic states found in our DFT code, and keeps it with the hole. Of the charges that stayed at the defect, those given are up to three that HSE06 has lowest as the Fermi level crosses the upper half of the gap of amorphous InGaZnO₄, with the one at its top, and the neutral one of a bare O vacancy. None under −4 was tried, and those over +4 only for some impurities and added protons. The defect's own images are removed by that model too, with static permittivities, and its cell is lined up with the clean stack at the far atoms. Each binding energy is calculated as a difference from the same line in a gas. A shift uses no measured value. The valence edge of amorphous InGaZnO₄ is its bulk's, at the layer's middle in the clean stack, in each functional's own bands, and a crystal's includes spin–orbit coupling. Its distance from this cell's last filled level is our DFT code's, with r²SCAN's for PBEsol. A measurement from the Fermi level is higher by that level's height over the edge. Against measurements, this study's HSE06 values (r²SCAN's at metals) were off on average by 0.32 eV (28.4%) in 55 shifts of atoms at interfaces or defects (with the right sign in 50 of the 51 of 0.3 eV or more), 0.33 eV (12.1%) in 16 shifts between layers (with the right sign in 16 of the 16 of 0.3 eV or more) and 0.42 eV (42% of a typical shift of 1 eV) in 38 lines counted from another element's or from a metal's Fermi level. Our marks are 25% with nine right signs in ten for each of the first two groups, and 0.5 eV for the third. By those, the first misses. Without GeO₂'s values, whose miss led us to change Ge's PAW file, the first group was 0.29 eV (26.6%) off, and the first misses. 49 more measured values have no calculated one. A measured peak's assignment to a bonding is itself often inferred, and some were measured on another shell, as Ga's and Ge's 3d. Of the shifts in the first two groups, In's 2 were 0.20 eV (41%) off, too small. As a test of the frozen core, HSE06's shifts between gas molecules were set against all-electron ΔSCF in PySCF: In 3d was, in one shift, within 0.01 eV (1%). Each value is one atom's, in one small model, and atoms of one bonding differ by a few tenths of an eV in a glass. The core is frozen but for the hole."], "members": [{"member": "a vacancy of O, with F (built at O213), 0.9 Å into the amorphous InGaZnO₄ from interface 1: In21, bonded to the added F, with bonds to five O and one F", "note": "With the defect in charge +1, 29 bonds beyond the defect's own atoms have formed or broken, so the changes include a rearrangement of the stack.", "HSE06": 0.22, "r²SCAN": 0.22, "PBEsol": 0.18}, {"member": "a vacancy of O, with F (built at O227), 2.6 Å into the amorphous InGaZnO₄ from interface 1: In21, 2.4 Å from the defect's centre, with bonds to four O", "note": "With the defect in charge +1, 5 bonds beyond the defect's own atoms have formed or broken, so the changes include a rearrangement of the stack.", "HSE06": 0.45, "r²SCAN": 0.43, "PBEsol": 0.39}], "agreement": {"margin": 0.1, "all methods": {"on_each_member's_sign": {"agree": 2, "disagree": 0}, "on_each_pair's_order": {"agree": 1, "disagree": 0}}, "r²SCAN against HSE06": {"on_each_member's_sign": {"agree": 2, "disagree": 0}, "on_each_pair's_order": {"agree": 1, "disagree": 0}, "mean_difference": -0.01, "mean_absolute_difference_as_percent_of_the_mean_size": 3.0, "mean_absolute_difference_in_changes_between_members_as_percent_of_their_mean_size": 8.7}, "PBEsol against HSE06": {"on_each_member's_sign": {"agree": 2, "disagree": 0}, "on_each_pair's_order": {"agree": 1, "disagree": 0}, "mean_difference": -0.05, "mean_absolute_difference_as_percent_of_the_mean_size": 14.9, "mean_absolute_difference_in_changes_between_members_as_percent_of_their_mean_size": 8.7}}}]}